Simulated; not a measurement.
{"formula": "Ba2CaCu2HgO6", "space_group": "P4/mmm", "property": "phonon spectrum", "method": {"name": "harmonic phonons by finite displacements in r²SCAN", "program": "The DFT code for the forces and phonopy 4.13 for the interpolation, with our own scripts for the force constants and sums", "known_error": "In our tests of r²SCAN on magnetic insulators, mostly with a U, the highest optical frequency at Γ, without any longitudinal shift, was typically 1% from the measured one and at worst 35% (17 crystals), and the entropy, which lacks the spins' part, up to 22% too low (4)."}, "notes": ["The force constants are from frozen waves at 6 distinct wavevectors, on a superlattice that is at least 7 Å across.", "The LO–TO splitting is from Born charges and ε∞ found by perturbation theory with PBEsol+U, on the crystal as relaxed in PBEsol+U, with a U of 7 eV on Cu, so the longitudinal modes and the highest frequency are less sure than the rest.", "The optical frequencies at Γ are without the shift of the longitudinal modes.", "The sums over the modes are given whether or not the crystal survives to each temperature, and leave out anharmonicity, thermal expansion and the spins' part.", "An instability between the calculated wavevectors could be missed, as could a weak one to a uniform strain.", "The Debye temperature is that of a Debye spectrum with the same mean frequency, and can lie far from the usual one, which rests on the sound waves.", "The dispersion's lines are in the reciprocal axes of the conventional cell, and run from Γ up to the wave that doubles the primitive cell. A point with * is interpolated, which is least sure for the lowest branches, and can make a real mode imaginary. At ζ = 0 the longitudinal modes have their shift for that direction. On a superlattice under 10 Å across, a low mode with * can be off by half or more, as one was in our test of HfVGe.", "The values leave out spin–orbit coupling.", "The remaining notes are on the crystal's structure and ground state.", "r²SCAN can choose the wrong magnetic order, or give one to a crystal that really has none."], "caution": "Some of these results are doubtful; see the notes after them.", "structure": {"cell": {"a": 3.863, "c": 12.823}, "sites": [["Ba", "2g", 0, 0, 0.2706], ["Ca", "1a", 0, 0, 0], ["Cu", "2h", 0.5, 0.5, 0.1169], ["Hg", "1d", 0.5, 0.5, 0.5], ["O", "2h", 0.5, 0.5, 0.346], ["O", "4i", 0, 0.5, 0.1214]], "relaxed_in": "r²SCAN", "starting_structure": "a calculated one from the Materials Project"}, "values": {"has_imaginary_modes": null, "highest_frequency_cm-1": 665, "optical_frequencies_at_gamma_cm-1": [47, 47, 55, 55, 83, 103, 103, 108, 134, 134, 148, 150, 150, 154, 190, 214, 214, 226, 226, 260, 281, 334, 334, 340, 341, 341, 410, 566, 566, 571, 571, 589, 637], "highest_longitudinal_frequency_at_gamma_cm-1": 664, "frequencies_at_zone_boundary_cm-1": {"Z": [15, 15, 32, 32, 52, 58, 68, 68, 99, 99, 114, 135, 135, 150, 150, 156, 158, 190, 214, 214, 226, 226, 262, 281, 334, 334, 341, 341, 409, 424, 566, 566, 571, 571, 589, 665], "X": [50, 55, 60, 76, 76, 86, 106, 109, 111, 150, 155, 162, 166, 184, 189, 190, 209, 228, 237, 251, 259, 265, 271, 283, 305, 317, 324, 332, 380, 407, 512, 526, 545, 551, 577, 597], "R": [50, 52, 60, 76, 76, 88, 105, 108, 114, 150, 156, 160, 184, 186, 188, 191, 214, 216, 228, 237, 251, 271, 283, 291, 305, 317, 324, 326, 381, 407, 513, 525, 545, 551, 576, 598], "M": [52, 52, 60, 98, 109, 120, 120, 120, 120, 139, 166, 171, 177, 186, 186, 196, 196, 201, 201, 223, 250, 250, 270, 270, 297, 297, 323, 323, 417, 421, 429, 464, 569, 572, 589, 604], "A": [52, 52, 61, 99, 108, 120, 120, 120, 120, 139, 166, 171, 177, 188, 188, 196, 196, 197, 197, 223, 252, 252, 269, 269, 297, 297, 323, 323, 417, 421, 429, 464, 566, 578, 584, 606]}, "dispersion_cm-1": {"(ζ, 0, 0)": {"ζ = 0": [0, 0, 0, 47, 47, 55, 57, 83, 103, 108, 108, 134, 134, 148, 150, 150, 154, 190, 214, 217, 226, 246, 260, 281, 334, 340, 341, 341, 368, 410, 566, 566, 571, 589, 615, 637], "ζ = 1/4*": [43, 43, 52, 66, 73, 75, 97, 102, 112, 133, 146, 148, 150, 162, 164, 176, 194, 209, 222, 227, 240, 246, 253, 287, 291, 326, 333, 359, 370, 393, 550, 556, 561, 567, 594, 614], "ζ = 1/2": [50, 55, 60, 76, 76, 86, 106, 109, 111, 150, 155, 162, 166, 184, 189, 190, 209, 228, 237, 251, 259, 265, 271, 283, 305, 317, 324, 332, 380, 407, 512, 526, 545, 551, 577, 597]}, "(ζ, ζ, 0)": {"ζ = 0": [0, 0, 0, 47, 47, 55, 57, 83, 103, 108, 108, 134, 134, 148, 150, 150, 154, 190, 214, 217, 226, 246, 260, 281, 334, 340, 341, 341, 368, 410, 566, 566, 571, 589, 615, 637], "ζ = 1/4*": [50, 53, 55, 79, 95, 97, 100, 105, 113, 149, 149, 151, 171, 188, 195, 208, 209, 213, 233, 239, 246, 247, 254, 272, 281, 283, 290, 331, 401, 426, 497, 499, 570, 574, 607, 609], "ζ = 1/2": [52, 52, 60, 98, 109, 120, 120, 120, 120, 139, 166, 171, 177, 186, 186, 196, 196, 201, 201, 223, 250, 250, 270, 270, 297, 297, 323, 323, 417, 421, 429, 464, 569, 572, 589, 604]}, "(0, 0, ζ)": {"ζ = 0": [0, 0, 0, 47, 47, 55, 55, 89, 103, 103, 108, 134, 134, 150, 150, 154, 157, 190, 214, 214, 226, 226, 262, 281, 334, 334, 341, 341, 410, 430, 566, 566, 571, 571, 589, 664], "ζ = 1/4*": [9, 9, 28, 39, 39, 63, 63, 77, 101, 101, 112, 135, 135, 150, 150, 155, 158, 190, 214, 214, 226, 226, 262, 281, 334, 334, 341, 341, 410, 427, 566, 566, 571, 571, 589, 665], "ζ = 1/2": [15, 15, 32, 32, 52, 58, 68, 68, 99, 99, 114, 135, 135, 150, 150, 156, 158, 190, 214, 214, 226, 226, 262, 281, 334, 334, 341, 341, 409, 424, 566, 566, 571, 571, 589, 665]}}, "density_of_states": {"bin_width_cm-1": 40, "percent_of_modes": [1, 11, 13, 8, 10, 12, 10, 9, 3, 2, 3, 2, 2, 3, 8, 3, 0]}, "mean_frequency_cm-1": 256, "mean_frequency_by_element_cm-1": {"Ba": 108, "Ca": 216, "Cu": 223, "Hg": 84, "O": 352}, "debye_temperature_of_the_mean_frequency_K": 491, "widest_gap_cm-1": 0, "zero_point_energy_meV_per_atom": 47.6, "vibrational_free_energy_meV_per_atom": {"50 K": 47, "100 K": 44, "200 K": 29, "298 K": 5, "600 K": -108, "1000 K": -315}, "vibrational_entropy_J_per_K_mol_atoms": {"50 K": 3.0, "100 K": 8.8, "200 K": 19.3, "298 K": 27.3, "600 K": 43.3, "1000 K": 55.7}, "isochoric_heat_capacity_J_per_K_mol_atoms": {"50 K": 5.4, "100 K": 11.8, "200 K": 18.5, "298 K": 21.4, "600 K": 23.9, "1000 K": 24.6}, "isochoric_specific_heat_at_298_K_J_per_g_K": 0.347, "mean_on_site_force_constant_N_per_m": {"Ba": 107, "Ca": 118, "Cu": 228, "Hg": 242, "O": 140}, "rms_displacement_along_one_axis_at_298_K_Å": null, "rms_displacement_along_one_axis_at_0_K_Å": null, "rms_displacement_by_axis_at_298_K_Å": null}, "ground_state": {"method": "r²SCAN", "program": "dft", "energy_above_hull_meV_per_atom": 0, "magnetic_order": "antiferromagnetic"}, "notes_on_the_results": {"notes": ["The zone's boundary is listed only where a wave doubles the cell. The softest mode there has 50% of its kinetic energy on Ba, 24% on Cu and 18% on O, and moves the atoms mostly perpendicular to c.", "The spectrum has no gap wider than 6 cm⁻¹.", "A mode at Γ or on the zone's boundary is too soft, beside the calculation's noise, to be sure of its frequency or that it's real, so the displacements are unsettled and may be far off, and the sums at 50 to 200 K are less sure than the rest.", "The forces are those of its calculated antiferromagnetic order at 0 K.", "The remaining notes are on the crystal's structure and ground state.", "Without a U, the gap in r²SCAN of a compound with moments on an open d shell can be several times too narrow."]}, "run_times": {"this_property": ["r²SCAN single point, 39 runs (spin-polarised): from 21 s (24 atoms, 128 k-points) to 2.0 min (48 atoms, 64 k-points) on 16 vCPUs (AMD EPYC), summing to 46 min.", "PBEsol+U single point, 6 runs (24 atoms, spin-polarised): from 11 s (16 k-points, light settings) to 49 s (128 k-points) on 4 vCPUs (AMD EPYC), summing to 2.4 min.", "PBEsol+U search for the lowest filling of the orbitals, 2 runs (24 atoms, 8 k-points, spin-polarised, light settings): 13 s to 3.0 min each on 4 vCPUs (AMD EPYC).", "PBEsol+U relaxation (24 atoms, 64 k-points, spin-polarised, 5 steps): 21 s on 16 vCPUs (AMD EPYC).", "PBEsol+U single point with band energies, 3 runs (24 atoms, 100 k-points, spin-polarised): from 13 s (bands at 7 k-points) to 27 s (bands at 60 k-points) on 16 vCPUs (AMD EPYC), summing to 59 s.", "PBEsol+U DFPT permittivity and Born charges with their ground state (24 atoms, 64 k-points, 216-point k-mesh for the density and further k-points of its own for the field's response, spin-polarised): 80 s on 32 vCPUs (AMD EPYC).", "phonopy, phonon spectrum and thermal properties from given force constants (12 atoms): 2 s on 4 vCPUs (AMD EPYC).", "phonopy, phonon density of states from given force constants (12 atoms): 2 s on 4 vCPUs (AMD EPYC).", "phonopy, phonon dispersion from given force constants (12 atoms): 2 s on 4 vCPUs (AMD EPYC).", "Together these used 14 vCPU-hours."]}}